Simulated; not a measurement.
{"formula": "Pt2Ge", "space_group": "I4/mmm", "property": "electron–phonon coupling and superconductivity", "method": {"name": "Harmonic phonons and their coupling to the electrons by linear response in r²SCAN, without spin–orbit coupling, and then the isotropic Eliashberg equations, with an assumed μ* of 0.13, the conventional value (arXiv:cond-mat/9604124), which we take at the phonons' root mean square energy", "program": "dft", "known_error": "In our tests on 39 superconductors it gave 0.3 to 5.5 times the measured transition temperature, and typically 1.3 times, on 20 its λ was typically 1.5 times the value inferred from experiment, and a few metals that hardly superconduct, or don't, got transitions of up to 12 K."}, "notes": ["The mesh of phonons stands for a supercell 12 Å wide. The electrons' smearing of 0.4 eV, with which the phonons were calculated, can hide a weak charge-density wave. For the sums over the Fermi surface, the phonons and their coupling were interpolated onto a much denser mesh.", "The anisotropic transition temperature is from equations that let the gap vary over the Fermi surface, and follow the density of states away from the Fermi level.", "Spin–orbit coupling is left out, which may matter with Pt.", "A transition temperature of zero means that none was found down to 0.1 K."], "caution": "Some of these results are doubtful; see the notes after them.", "structure": {"cell": {"a": 3.971, "c": 6.32}, "sites": [["Pt", "4d", 0, 0.5, 0.25], ["Ge", "2a", 0, 0, 0]], "relaxed_in": "r²SCAN", "starting_structure": "a calculated one from the Alexandria database"}, "values": {"electron_phonon_coupling_lambda": 0.27, "lambda_by_the_element_that_moves": {"Pt": 0.21, "Ge": 0.06}, "three_lowest_branches_share_of_lambda_percent": 72, "most_strongly_coupled_share_of_the_zone_that_gives_half_of_lambda_percent": 34, "superconducting_temperature_K": 0.0, "superconducting_temperature_at_other_mu_star_K": {"0.10": 0, "0.16": 0}, "superconducting_temperature_anisotropic_K": 0.13, "sommerfeld_coefficient_with_phonon_enhancement_mJ_per_K2_per_mol_of_formula_units": 2.3, "states_of_both_spins_at_fermi_level_per_eV_per_atom": 0.26, "plasma_energy_eV": 7.2, "root_mean_square_fermi_speed_1e6_m_per_s": 1.12, "coupling_weighted_logarithmic_mean_phonon_energy_meV": 9.0, "coupling_weighted_root_mean_square_phonon_energy_meV": 13, "lambda_times_mean_square_phonon_energy_meV2": 48, "phonon_energy_below_which_half_of_lambda_lies_meV": 8.4, "highest_phonon_energy_meV": 32}, "ground_state": {"method": "r²SCAN", "program": "dft", "energy_above_hull_meV_per_atom": 0, "magnetic_order": "none"}, "notes_on_the_results": {"notes": ["With an eighth of the points on the mesh for the Fermi surface, λ comes out 1% higher. The full mesh's density of states is within 3% of the converged one. The phonons' own mesh wasn't refined. The phonons were calculated directly at none of the wavevectors that would double the primitive cell, so an instability there could be missed."]}, "run_times": {"this_property": ["r²SCAN single point (3 atoms, 200 k-points): 3 s on 4 vCPUs (Intel Xeon 6975P-C).", "r²SCAN relaxation, 2 runs (3 atoms, 4 steps): 10 s (800 k-points) and 22 s (17×17×17 k-mesh) on 4 vCPUs.", "r²SCAN DFPT electron–phonon coupling with its ground state, Boltzmann resistivity and Eliashberg equations (3 atoms, 9×9×9 k-mesh, 3×3×3 q-mesh, 24×24×24 fine k- and q-mesh): 9.1 min on 16 vCPUs (AMD EPYC).", "Together these used 2.5 vCPU-hours."]}}